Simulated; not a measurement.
{"formula": "Pd9InAl2", "space_group": "P4/mmm", "property": "relaxed structure and formation energy", "method": {"name": "r²SCAN", "program": "dft", "known_error": "On alloys and other crystals with few anions or none in our tests, it missed measured formation enthalpies by 0.05 eV per atom and volumes by 1.5% on average. Its competing phases and elements may have used any of our builds. Put on one zero, their energies agreed within 0.13 meV per atom in nine of ten, but about one magnetic run in fifty ended in another state."}, "notes": ["A learned potential took the relaxation's first steps, and DFT finished it. No distortion of lower symmetry was looked for, except any that an order of spins or orbitals brings, so the crystal may be unstable against one.", "The hull is built from a list of measured and predicted phases of these elements, in the same method. Most of those were relaxed by a learned potential and then loosely by DFT, which in a few left the potential's cell as it was.", "In our tests the cohesive energies of 22 transition metals missed by 0.4 eV per atom on average, and a compound carries its elements' errors in proportion.", "The states at the Fermi level are averaged over about 0.1 eV.", "A label such as Pd1 counts that element's sites, in the structure's order.", "The formation energy is relative to fcc Pd (ferromagnetic in r²SCAN, unlike the real metal; the moments lower that metal by about 10 meV per Pd atom), tetragonal In and fcc Al.", "Our list of phases has no other structure of this formula, so none was compared."], "structure": {"cell": {"a": 3.923, "c": 11.699}, "sites": [["Pd", "1a", 0, 0, 0], ["Pd", "2e", 0, 0.5, 0.5], ["Pd", "2g", 0, 0, 0.3387], ["Pd", "4i", 0, 0.5, 0.1772], ["In", "1c", 0.5, 0.5, 0], ["Al", "2h", 0.5, 0.5, 0.3367]], "relaxed_in": "r²SCAN", "before_relaxation": {"source": "a calculated one from the Alexandria database", "space_group": "P4/mmm", "cell": {"a": 3.957, "c": 11.834}, "sites": [["Pd", "1a", 0, 0, 0], ["Pd", "2e", 0, 0.5, 0.5], ["Pd", "2g", 0, 0, 0.3388], ["Pd", "4i", 0, 0.5, 0.1775], ["In", "1c", 0.5, 0.5, 0], ["Al", "2h", 0.5, 0.5, 0.3364]]}}, "values": {"formation_energy_eV_per_atom": -0.557, "energy_above_hull_meV_per_atom": 45, "cohesive_energy_eV_per_atom": 4.43, "band_gap_eV": 0.0, "states_at_fermi_level_per_eV_per_atom": 0.73, "unenhanced_sommerfeld_coefficient_mJ_per_K2_per_mol_of_atoms": 1.72, "density_g_per_cm3": 10.39, "volume_Å3_per_atom": 15.0, "magnetic_order": "none", "dimensions_of_bonding": 3, "is_polar": false, "nearest_neighbours_Å": {"Pd–Al": 2.71, "Pd–Pd": 2.72, "Pd–In": 2.77}, "neighbours": {"Pd1": "4 In at 2.77 Å and 8 Pd at 2.85 Å [cuboctahedron]", "Pd2": "8 Pd (4 at 2.72 and 4 at 2.77 Å) and 4 Al at 2.74 Å [cuboctahedron]", "Pd3": "8 Pd at 2.72 Å and 4 Al at 2.77 Å [cuboctahedron]", "Pd4": "2 Al at 2.71 Å, 8 Pd (2 at 2.72, 4 at 2.77 and 2 at 2.85 Å) and 2 In at 2.85 Å [cuboctahedron]", "In": "12 Pd (4 at 2.77 and 8 at 2.85 Å) [cuboctahedron]", "Al": "12 Pd (4 at 2.71, 4 at 2.74 and 4 at 2.77 Å) [cuboctahedron]"}, "shortest_distances_of_other_pairs_Å": {"Al–Al": 3.82, "In–In": 3.92, "In–Al": 3.94}, "lowest_mixture_of_other_formulas": [{"formula": "Pd13Al5", "space_group": "C2/m", "share_of_atoms": 0.5, "formation_energy_eV_per_atom": -0.714, "structure_is_by_analogy": true}, {"formula": "Pd3In", "space_group": "I4/mmm", "share_of_atoms": 0.333, "formation_energy_eV_per_atom": -0.503, "structure_is_from": "the Materials Project"}, {"formula": "Pd5Al", "space_group": "Pnma", "share_of_atoms": 0.167, "formation_energy_eV_per_atom": -0.463, "structure_is_from": "the Materials Project"}], "energy_above_that_mixture_meV_per_atom": 45}, "notes_on_the_results": {"notes": ["No lower state came from starting with parallel or opposed spins."]}, "run_times": {"relaxation_and_ground_state": ["The learned potential PET-MAD, first guess at the structure, which DFT may not use (12 atoms): 14 s on 4 vCPUs (AMD EPYC).", "r²SCAN single point, 10 runs (12 atoms): from 10 s (243 k-points, light settings) to 27 s (243 k-points, spin-polarised, light settings) on 4 vCPUs, summing to 3.2 min.", "r²SCAN single point, 2 runs (12 atoms, 243 k-points, spin-polarised, light settings): 15 to 19 s each on 16 vCPUs (AMD EPYC).", "r²SCAN relaxation, 2 runs (12 atoms, 5 steps): 13 s (196 k-points) and 14 s (486 k-points) on 16 vCPUs (AMD EPYC).", "r²SCAN single point with band energies (12 atoms, 256 k-points, bands at 126 k-points): 11 s on 16 vCPUs (AMD EPYC).", "Together these used 33 vCPU-minutes."]}}